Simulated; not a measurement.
{"formula": "Eu2CdAs2", "space_group": "Cmc2_1", "property": "electric field gradients and quadrupole couplings", "method": {"name": "r²SCAN+rVV10", "program": "dft", "known_error": "In our tests on 74 crystals, none a known magnet or with a U, 83 quadrupole couplings lay typically 10% from the measured ones, but small ones can be far off, and in four salts with nearly degenerate d orbitals Fe's Mössbauer splittings were mostly 1.6 to 3 times too large."}, "notes": ["The gradients are for atoms at rest. Vzz is the tensor's principal value of largest size. A coupling is the size of eQVzz/h, for the isotope's tabulated quadrupole moment Q (Stone, IAEA, INDC(NDS)-0833, 2021). A site's number counts its element's sites in the structure's order.", "Spin–orbit coupling is left out, which can move the gradients at and beside Eu. In our tests it moved some heavy elements' by next to nothing, and Bi's in Bi₂Se₃ by over half.", "We haven't compared a gradient at Eu with measurement, so the known error doesn't cover it.", "The gradients are those of the magnetic state, whose order, uneven filling of the orbitals or slight distortion can give a site a gradient or an asymmetry that the structure's symmetry forbids. Where it makes a site's atoms differ, the largest is given. An NQR line leaves out the hyperfine field of that order, which would split it.", "The remaining notes are on the crystal's structure and ground state.", "r²SCAN can make the volume of a compound of divalent Eu 5% too small."], "caution": "Some of these results are doubtful; see the notes after them.", "structure": {"cell": {"a": 4.386, "b": 16.641, "c": 7.298}, "sites": [["Eu", "4a", 0, 0.0332, 0], ["Eu", "4a", 0, 0.2008, 0.341], ["Cd", "4a", 0, 0.4016, 0.1616], ["As", "4a", 0, 0.1787, 0.7628], ["As", "4a", 0, 0.4361, 0.7906]], "relaxed_in": "r²SCAN+rVV10", "starting_structure": "a measured one from the Crystallography Open Database"}, "values": {"sites": {"Eu1": {"Vzz_1e21_V_per_m2": 6.0, "asymmetry": 0.06, "isotope": "151Eu", "quadrupole_coupling_size_MHz": 131, "highest_NQR_line_MHz": 39.3}, "Eu2": {"Vzz_1e21_V_per_m2": 7.92, "asymmetry": 0.05, "isotope": "151Eu", "quadrupole_coupling_size_MHz": 173, "highest_NQR_line_MHz": 51.9}, "Cd": {"Vzz_1e21_V_per_m2": 5.3, "asymmetry": 0.62}, "As1": {"Vzz_1e21_V_per_m2": -12.1, "asymmetry": 0.23, "Vzz_axis": "at 84° to its shortest bond (to Cd)", "isotope": "75As", "quadrupole_coupling_size_MHz": 91.4, "highest_NQR_line_MHz": 46.1}, "As2": {"Vzz_1e21_V_per_m2": 12.1, "asymmetry": 0.78, "Vzz_axis": "at 37° to its shortest bond (to Cd)", "isotope": "75As", "quadrupole_coupling_size_MHz": 90.7, "highest_NQR_line_MHz": 49.7}}}, "ground_state": {"method": "r²SCAN+rVV10", "program": "dft", "energy_above_hull_meV_per_atom": 0, "magnetic_order": "ferromagnetic"}, "notes_on_the_results": {"notes": ["By Löwdin's projections, As1's p orbital along the axis of Vzz holds 1.44 electrons, and the two across it 1.35 each on average; As2's p orbital along the axis of Vzz holds 1.30 electrons, and the two across it 1.38 each on average. These counts move charge from anions to cations, so they compare only between sites with like neighbours, and to about 0.03 electron. In our tests an imbalance of under 0.2 electron followed the gradient poorly.", "At Eu1, Eu2 and Cd, a coarser mesh of k-points may change the gradient by up to a quarter, or by 0.04 × 10²¹ V/m² where it is small.", "The remaining notes are on the crystal's structure and ground state.", "Its volume ends 5% smaller than in the measured structure from which it began, which is beyond the usual error.", "r²SCAN puts europium's filled 4f states too high, which often closes a gap, and then makes its magnetic order unreliable. In that functional the crystal's electrons nearly fill whole bands, so the real one may well be a semiconductor.", "r²SCAN+rVV10 can choose the wrong magnetic order in a metal."]}, "run_times": {"this_property": ["r²SCAN+rVV10 single point with electric field gradients, 2 runs (10 atoms, spin-polarised): 3.0 min (756 k-points) and 5.2 min (1,500 k-points) on 16 vCPUs (AMD EPYC).", "r²SCAN+rVV10 single point (10 atoms, 400 k-points, spin-polarised): 1.9 min on 16 vCPUs (AMD EPYC).", "Together these used 2.7 vCPU-hours."]}}